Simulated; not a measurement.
{"formula": "AgOsCl5", "space_group": "C2/c", "property": "relaxed structure and formation energy", "method": {"name": "r²SCAN+rVV10", "program": "dft", "known_error": "On layered crystals in our tests, it missed measured formation enthalpies by 0.08 eV per atom and volumes by 1.9% on average. Its competing phases and elements may have used any of our builds. Put on one zero, their energies agreed within 0.13 meV per atom in nine of ten, but about one magnetic run in fifty ended in another state."}, "notes": ["The values with spin–orbit coupling rest on a further run, with no atom moved and the spins started along c. All the others leave it out.", "The hull is built from a list of measured and predicted phases of these elements, in the same method. Most of those were relaxed by a learned potential and then loosely by DFT, which in a few left the potential's cell as it was.", "In our tests the cohesive energies of 22 transition metals missed by 0.4 eV per atom on average, and a compound carries its elements' errors in proportion.", "A label such as Cl1 counts that element's sites, in the structure's order.", "The formation energy is relative to fcc Ag, hcp Os and Cl₂ molecules.", "Our list of phases has no other structure of this formula, so none was compared.", "Its gap is called direct or indirect in the zone of the magnetic cell, which is twice as large as the crystal's primitive cell and folds its bands.", "Without a U, the gap in r²SCAN+rVV10 of a compound with moments on an open d shell can be several times too narrow.", "The magnetic orders were compared without spin–orbit coupling, which is strong on Os, and can change which is lowest.", "r²SCAN+rVV10 can choose the wrong magnetic order, or give one to a crystal that really has none."], "values": {"formation_energy_eV_per_atom": -0.614, "energy_above_hull_meV_per_atom": 68, "cohesive_energy_eV_per_atom": 3.23, "band_gap_eV": 0.76, "gap_is_direct": true, "least_direct_gap_eV": 0.76, "density_g_per_cm3": 4.83, "volume_Å3_per_atom": 23.34, "magnetic_order": "antiferromagnetic", "kind_of_order_is_decided_in_this_method": true, "net_moment_μB_per_formula_unit": 0.0, "formation_energy_with_spin_orbit_eV_per_atom": -0.621, "band_gap_with_spin_orbit_eV": 0.71, "dimensions_of_bonding": 2, "is_polar": false, "nearest_neighbours_Å": {"Os–Cl": 2.27, "Ag–Cl": 2.49}, "neighbours": {"Ag": "5 Cl (2 at 2.49, 1 at 2.57 and 2 at 3.22 Å) [2 more Cl at 3.49 Å]", "Os": "6 Cl (2 at 2.27, 2 at 2.36 and 2 at 2.37 Å) [OsCl₆ octahedron, angles 82 to 98°]", "Cl1": "2 Os at 2.37 Å and 1 Ag at 2.57 Å", "Cl2": "1 Os at 2.36 Å and 2 Ag at 2.49 and 3.22 Å", "Cl3": "1 Os at 2.27 Å"}, "shortest_distances_of_other_pairs_Å": {"Ag–Os": 3.96}, "lowest_mixture_of_other_formulas": [{"formula": "AgOsCl6", "space_group": "P4_2/m", "share_of_atoms": 0.762, "formation_energy_eV_per_atom": -0.704, "structure_is_by_analogy": true}, {"formula": "Ag2OsCl6", "space_group": "P-1", "share_of_atoms": 0.214, "formation_energy_eV_per_atom": -0.681, "structure_is_from": "our own calculations"}, {"formula": "Os", "share_of_atoms": 0.024}], "energy_above_that_mixture_meV_per_atom": 68}, "structure": {"cell": {"a": 11.695, "b": 6.713, "c": 8.843, "beta": 109.71}, "sites": [["Ag", "4e", 0, 0.4897, 0.25], ["Os", "4a", 0, 0, 0], ["Cl", "4e", 0, 0.873, 0.25], ["Cl", "8f", 0.1065, 0.2988, 0.4985], ["Cl", "8f", 0.1795, 0.1572, 0.1243]], "relaxed_in": "r²SCAN+rVV10", "before_relaxation": {"source": "a calculated one from the Alexandria database", "space_group": "C2/c", "cell": {"a": 13.177, "b": 6.886, "c": 8.871, "beta": 108.58}, "sites": [["Ag", "4e", 0, 0.4869, 0.25], ["Os", "4a", 0, 0, 0], ["Cl", "4e", 0, 0.8695, 0.25], ["Cl", "8f", 0.0975, 0.2903, 0.4934], ["Cl", "8f", 0.1583, 0.156, 0.1173]]}}, "notes_on_the_results": {"notes": ["DFT reaches this structure both by itself and after a learned potential has taken the relaxation's first steps. No distortion of lower symmetry was looked for, except any that an order of spins or orbitals brings, so the crystal may be unstable against one.", "Through its 5 Cl, Ag shares edges with 2 Ag and 2 Os, and corners with 2 Os. Through its 6 Cl, Os shares edges with 2 Ag, and corners with 2 Ag and 2 Os (Os–Cl–Os 138°).", "The strongest bonds, judged by their lengths, form layers, and the shortest contact between those is Cl–Cl at 3.40 Å."]}, "run_times": {"relaxation_and_ground_state": ["The learned potential PET-MAD, first guess at the structure, which DFT may not use (14 atoms): 13 s on 4 vCPUs (AMD EPYC).", "r²SCAN+rVV10 single point, 3 runs (14 atoms): from 4 s (45 k-points, light settings) to 11 s (30 k-points, spin-polarised) on 4 vCPUs (AMD EPYC), summing to 23 s.", "r²SCAN+rVV10 single point, 20 runs (spin-polarised): from 5 s (14 atoms, 45 k-points, light settings) to 31 s (28 atoms, 50 k-points, light settings) on 16 vCPUs, summing to 4.8 min.", "r²SCAN+rVV10 relaxation, 6 runs (spin-polarised): from 8 s (14 atoms, 30 k-points, 6 steps) to 2.0 min (28 atoms, 72 k-points, 6 steps) on 16 vCPUs, summing to 3.1 min.", "r²SCAN+rVV10 single point with band energies, 3 runs (28 atoms, spin-polarised): from 20 s (24 k-points, bands at 14 k-points) to 1.7 min (72 k-points, bands at 97 k-points) on 16 vCPUs, summing to 2.5 min.", "r²SCAN+rVV10+SOC single point with band energies (28 atoms, 24 k-points, bands at 14 k-points): 1.7 min on 16 vCPUs (Intel Xeon).", "Together these used 3.3 vCPU-hours."]}}